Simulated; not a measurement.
{"material": "amorphous SiO₂/largely crystalline HfO₂ with an oxide layer of 75% Gd and 25% Ba", "family": "dipole layers between amorphous silica and largely crystalline hafnia", "design": {"dopant": "Ba", "codopant": "Gd", "share": 75}, "added_cations_1e14_per_cm2": {"Ba": 1.81, "Gd": 5.44}, "method": "Learned potentials made this structure. NEP89 quenched the two films, and PET-MAD relaxed them, and then, with every mass set to 25 u, melted the middle of the stack at 5000 K, held it at 3200 K for 4.5 ps, cooled it to 1400 K in 9 ps and then to 100 K, and relaxed it. r²SCAN in VASP at 420 eV (PAW, Γ point, dipole correction) then relaxed it for up to 12 steps, towards 0.12 eV/Å. Atoms tagged 0 stayed where the potentials put them, and those tagged 2 moved as one body. A threshold shift is the vacuum step of a blank, which is the same stack with a layer of HfO₂, less this stack's. The learned potential is poor for open 4f shells, so it melted Y in place of Gd, and only the DFT relaxation tells the two apart. There Gd is trivalent, with its 4f electrons held in the core, so their levels are left out of the gap. Our DFT code has no PAW file of Eu, Gd or Yb with 4f in the core, so VASP calculated these cells. The undoped ones are our DFT code's.", "check_against_measurements": "This method missed its check: for six elements, differences between mean shifts were 0.32 V off, where 0.25 was allowed and predicting no change gives 0.44. That supports a large change's direction, and not its size. The other quantities are unchecked. No measured shift was compared for Ba. Measured with Gd alone, in other stacks: about −0.35 V from a cap of unknown dose, though +0.11 V without the gate's silicon overlayer (Caraveo-Frescas et al., Applied Physics Letters, 2012).", "limits": "There is no silicon channel, gate metal or fixed charge, and the layer was put at the interface by hand. The potentials have no explicit long-range electrostatics. PET-MAD's energies favour large dipoles more than r²SCAN's do, so it probably exaggerates differences between layers. The slab's free faces can set its gap. The melt's height is fixed by an assumed volume for each oxide, which the added thickness mostly repeats.", "note": "This is one small glass. Its step scatters from glass to glass by 0.6 to 1.2 V, depending on the layer, so only the mean of many is a prediction. A state's shares are of its weight inside VASP's PAW spheres, and another division would give other shares.", "zero_of_the_shifts": "The blank only adds HfO₂ to HfO₂, which should shift nothing, yet its vacuum step lies 0.26 ± 0.05 V from that of the stack with no layer, for an unknown cause. So the zero of these shifts is unsure by about that much, and those from the blank were mostly more negative than the measured ones.", "threshold_shift_of_all_cells_V": {"mean": -0.857, "standard_error": 0.074, "cells": 128, "mean_from_the_stack_with_no_layer": -0.592}, "r2SCAN": {"vacuum_step_hafnia_less_silica_eV": -0.177, "slab_gap_eV": 3.866, "highest_filled_state_shares": {"O": 0.96, "Si": 0.0, "Hf": 0.04, "Gd": 0.0, "Ba": 0.0}, "lowest_empty_state_shares": {"O": 0.35, "Si": 0.12, "Hf": 0.1, "Gd": 0.4, "Ba": 0.03}, "threshold_shift_V": -1.614, "largest_force_left_eV_per_angstrom": 0.095, "dopants": {"Ba": {"effective_coordination_number": 5.11, "oxygen_bond_angstrom": 2.689, "share_of_its_oxygens_on_Si": 0.64, "share_of_its_oxygens_on_Hf": 0.36}, "Gd": {"effective_coordination_number": 5.53, "oxygen_bond_angstrom": 2.307, "share_of_its_oxygens_on_Si": 0.33, "share_of_its_oxygens_on_Hf": 0.67}}, "Si_O_Si_bridges": 44, "oxygens_on_one_Si": 8, "O_O_bonds": 0}, "structure_from_the_learned_potentials": {"cell_angstrom": [10.5, 10.5, 29.0], "elements": "O O Si O Si O Si O O O O Si O Si O O Si O O O O O O Si O O O O Si O O O Si Si Si O O Si O O Si O Si O O Si Si O O Si O Si Si O Si Si O O O O O O O O O O O Si O O Si Si Hf O O Hf O Hf Hf O O O O O O Hf O Hf O O O O O Hf Hf O Hf Hf O O Hf Hf O O Hf Hf Hf O O Hf O Hf O O O O O O Hf Hf O O O Hf O Hf O O O O O O O O O O O O Hf O O O Hf Hf Gd Gd O O Gd O Gd O O O O Gd O O Ba Gd O O Ba", "tags": "1110001100010010101011111100111101111010010011000101000010111001101101012222221122122222112122221221112112112121112222121212112111211111211211211111111111111111111", "positions_angstrom": [[6.22, 3.13, 10.745], [3.255, 5.779, 9.829], [1.368, 1.059, 13.685], [10.055, 2.446, 8.816], [4.059, 4.326, 5.866], [10.076, 6.903, 7.658], [4.256, 0.266, 13.004], [8.361, 1.201, 12.474], [9.13, 8.247, 5.779], [6.52, 6.773, 7.621], [8.006, 0.011, 5.711], [5.206, 9.814, 10.492], [5.602, 4.932, 5.8], [1.937, 6.441, 5.558], [1.184, 7.227, 9.633], [5.473, 0.71, 6.448], [9.053, 4.668, 11.454], [7.048, 4.171, 7.853], [6.869, 7.049, 12.043], [9.766, 10.467, 7.564], [9.06, 0.43, 10.058], [5.481, 8.407, 9.688], [2.716, 0.018, 13.582], [3.254, 1.631, 9.295], [4.254, 4.14, 12.579], [9.341, 6.308, 11.632], [3.003, 5.303, 5.02], [2.064, 6.485, 7.183], [8.197, 0.022, 11.352], [8.49, 4.029, 12.847], [3.918, 3.101, 9.481], [5.12, 0.169, 14.336], [3.913, 1.186, 6.292], [8.16, 7.487, 11.286], [6.715, 4.166, 9.509], [4.202, 0.385, 9.796], [1.672, 5.767, 11.935], [9.46, 9.825, 6.074], [8.081, 4.703, 10.163], [7.665, 1.368, 7.906], [1.809, 9.397, 5.815], [8.027, 7.672, 9.661], [6.841, 5.403, 6.797], [6.835, 9.361, 7.824], [8.698, 8.998, 11.825], [0.607, 3.046, 9.884], [6.793, 7.977, 8.68], [0.389, 10.054, 5.29], [3.007, 0.001, 5.583], [5.28, 2.985, 12.137], [3.948, 2.685, 5.574], [3.961, 4.631, 8.929], [1.074, 7.456, 8.019], [0.328, 6.162, 5.253], [9.141, 1.09, 8.58], [9.542, 6.713, 6.131], [2.751, 4.486, 15.862], [3.537, 4.511, 7.347], [5.442, 5.148, 9.394], [6.645, 10.452, 10.885], [1.194, 4.504, 9.452], [3.166, 1.264, 7.738], [1.465, 8.93, 7.378], [10.237, 3.591, 11.171], [4.484, 9.489, 11.951], [2.218, 7.992, 5.053], [1.5, 2.214, 12.596], [7.987, 2.533, 13.358], [8.254, 5.712, 6.018], [1.766, 1.878, 9.931], [6.946, 0.243, 6.954], [1.711, 5.816, 10.325], [9.908, 8.748, 23.543], [2.904, 2.251, 21.974], [8.153, 4.655, 23.969], [8.156, 0.841, 22.454], [9.902, 2.253, 21.971], [4.655, 0.841, 22.457], [4.734, 4.638, 17.712], [5.823, 4.009, 19.205], [2.904, 7.499, 21.958], [1.156, 9.893, 23.975], [5.268, 7.835, 15.416], [8.159, 9.897, 23.975], [9.906, 4.971, 22.155], [6.406, 8.75, 23.547], [6.404, 10.226, 22.165], [1.157, 6.086, 22.437], [8.225, 6.09, 20.274], [0.619, 2.133, 17.65], [4.652, 9.896, 23.98], [9.962, 10.156, 18.481], [9.911, 7.499, 21.955], [2.906, 3.504, 23.555], [6.405, 3.507, 23.551], [8.153, 2.211, 23.926], [2.489, 2.414, 19.953], [9.904, 3.505, 23.553], [9.907, 10.225, 22.159], [8.277, 6.596, 15.424], [7.896, 10.065, 18.464], [9.97, 5.076, 19.646], [4.657, 2.209, 23.931], [6.112, 6.293, 17.736], [6.589, 7.115, 19.619], [1.156, 0.84, 22.453], [9.911, 1.856, 19.306], [1.644, 10.185, 16.556], [1.156, 7.45, 23.913], [1.432, 9.788, 18.465], [1.156, 4.649, 23.971], [1.688, 6.065, 16.607], [3.191, 3.592, 18.546], [3.191, 9.061, 19.47], [6.406, 4.972, 22.149], [8.158, 7.457, 23.908], [6.401, 2.252, 21.97], [2.907, 4.969, 22.157], [2.799, 7.096, 19.648], [8.156, 6.09, 22.435], [1.408, 7.792, 18.15], [4.657, 4.653, 23.971], [8.596, 3.448, 19.567], [2.905, 8.748, 23.545], [8.185, 0.864, 20.237], [6.965, 7.685, 16.406], [1.151, 2.206, 23.928], [4.684, 6.459, 20.229], [6.301, 1.086, 18.411], [3.296, 6.15, 17.896], [6.408, 7.502, 21.956], [0.147, 0.06, 13.992], [1.141, 6.108, 20.307], [7.448, 9.759, 16.445], [10.346, 5.324, 17.654], [1.062, 0.873, 20.278], [4.659, 7.456, 23.908], [6.11, 9.126, 19.423], [6.718, 2.449, 19.881], [2.906, 10.224, 22.161], [7.953, 8.002, 18.27], [0.708, 3.459, 19.931], [4.656, 6.088, 22.436], [4.629, 10.451, 18.941], [1.997, 4.073, 13.656], [10.142, 0.896, 16.145], [2.838, 0.964, 18.582], [6.368, 2.694, 13.353], [2.772, 2.26, 16.755], [4.417, 1.595, 12.119], [9.166, 4.716, 15.851], [0.407, 5.245, 14.859], [8.473, 2.428, 14.906], [5.042, 3.043, 16.511], [4.658, 1.407, 20.363], [6.274, 1.239, 16.096], [2.103, 7.457, 15.277], [1.454, 2.057, 15.017], [0.038, 7.771, 13.746], [3.56, 9.16, 15.54], [4.513, 0.044, 16.915], [8.558, 1.478, 17.563], [4.567, 6.708, 12.394]]}, "structure_after_r2SCAN": {"cell_angstrom": [10.5, 10.5, 29.0], "elements": "O O Si O Si O Si O O O O Si O Si O O Si O O O O O O Si O O O O Si O O O Si Si Si O O Si O O Si O Si O O Si Si O O Si O Si Si O Si Si O O O O O O O O O O O Si O O Si Si Hf O O Hf O Hf Hf O O O O O O Hf O Hf O O O O O Hf Hf O Hf Hf O O Hf Hf O O Hf Hf Hf O O Hf O Hf O O O O O O Hf Hf O O O Hf O Hf O O O O O O O O O O O O Hf O O O Hf Hf Gd Gd O O Gd O Gd O O O O Gd O O Ba Gd O O Ba", "tags": "1110001100010010101011111100111101111010010011000101000010111001101101012222221122122222112122221221112112112121112222121212112111211111211211211111111111111111111", "positions_angstrom": [[6.28, 3.039, 10.649], [3.277, 5.793, 9.769], [1.428, 0.925, 13.477], [10.055, 2.446, 8.816], [4.059, 4.326, 5.866], [10.076, 6.903, 7.658], [4.363, 0.19, 12.878], [8.362, 1.138, 12.395], [9.13, 8.247, 5.779], [6.52, 6.773, 7.621], [8.006, 0.011, 5.711], [5.207, 9.749, 10.412], [5.602, 4.932, 5.8], [1.937, 6.441, 5.558], [1.191, 7.229, 9.622], [5.473, 0.71, 6.448], [9.098, 4.642, 11.422], [7.048, 4.171, 7.853], [6.867, 6.941, 11.939], [9.766, 10.467, 7.564], [9.071, 0.379, 10.025], [5.458, 8.351, 9.615], [2.861, -0.001, 13.542], [3.281, 1.614, 9.288], [4.293, 4.079, 12.426], [9.366, 6.276, 11.58], [3.003, 5.303, 5.02], [2.064, 6.485, 7.183], [8.201, -0.058, 11.304], [8.534, 3.975, 12.802], [3.936, 3.088, 9.476], [5.348, 0.005, 14.1], [3.913, 1.186, 6.292], [8.168, 7.436, 11.244], [6.748, 4.143, 9.492], [4.236, 0.357, 9.729], [1.704, 5.756, 11.878], [9.46, 9.825, 6.074], [8.134, 4.646, 10.13], [7.665, 1.368, 7.906], [1.809, 9.397, 5.815], [8.051, 7.671, 9.625], [6.841, 5.403, 6.797], [6.835, 9.361, 7.824], [8.691, 8.936, 11.797], [0.641, 3.033, 9.858], [6.793, 7.977, 8.68], [0.389, 10.054, 5.29], [3.007, 0.001, 5.583], [5.33, 2.928, 12.027], [3.948, 2.685, 5.574], [3.993, 4.622, 8.928], [1.074, 7.456, 8.019], [0.328, 6.162, 5.253], [9.141, 1.09, 8.58], [9.542, 6.713, 6.131], [2.859, 4.22, 15.604], [3.537, 4.511, 7.347], [5.471, 5.122, 9.415], [6.653, 10.366, 10.82], [1.215, 4.496, 9.418], [3.166, 1.264, 7.738], [1.465, 8.93, 7.378], [10.308, 3.582, 11.171], [4.456, 9.4, 11.834], [2.218, 7.992, 5.053], [1.607, 2.058, 12.38], [8.01, 2.471, 13.26], [8.254, 5.712, 6.018], [1.775, 1.853, 9.851], [6.946, 0.243, 6.954], [1.746, 5.816, 10.276], [10.096, 8.393, 23.177], [3.092, 1.896, 21.608], [8.341, 4.3, 23.604], [8.345, 0.485, 22.089], [10.09, 1.898, 21.605], [4.843, 0.485, 22.092], [4.904, 4.362, 17.453], [6.05, 3.694, 18.876], [3.093, 7.143, 21.592], [1.344, 9.537, 23.609], [5.434, 7.604, 15.118], [8.347, 9.542, 23.61], [10.094, 4.616, 21.789], [6.595, 8.394, 23.181], [6.593, 9.87, 21.8], [1.346, 5.731, 22.072], [8.399, 5.761, 19.929], [0.823, 1.786, 17.463], [4.841, 9.541, 23.614], [10.12, 9.848, 18.158], [10.099, 7.144, 21.589], [3.095, 3.149, 23.19], [6.594, 3.152, 23.185], [8.342, 1.856, 23.561], [2.642, 2.098, 19.619], [10.092, 3.15, 23.187], [10.096, 9.87, 21.793], [8.438, 6.431, 15.144], [8.067, 9.753, 18.193], [10.154, 4.748, 19.39], [4.846, 1.854, 23.565], [6.306, 5.996, 17.399], [6.768, 6.788, 19.299], [1.344, 0.484, 22.087], [10.083, 1.544, 19.078], [1.784, 9.908, 16.272], [1.344, 7.095, 23.548], [1.594, 9.51, 18.185], [1.344, 4.294, 23.605], [1.83, 5.816, 16.355], [3.39, 3.275, 18.249], [3.368, 8.74, 19.116], [6.594, 4.617, 21.784], [8.347, 7.101, 23.543], [6.589, 1.896, 21.605], [3.096, 4.614, 21.791], [2.984, 6.791, 19.333], [8.345, 5.734, 22.07], [1.578, 7.504, 17.822], [4.846, 4.298, 23.606], [8.782, 3.132, 19.321], [3.094, 8.392, 23.18], [8.358, 0.524, 19.933], [7.122, 7.456, 16.133], [1.34, 1.851, 23.562], [4.861, 6.103, 19.869], [6.476, 0.747, 18.125], [3.467, 5.857, 17.594], [6.596, 7.147, 21.591], [0.248, -0.136, 13.697], [1.343, 5.778, 19.962], [7.674, 9.49, 16.17], [10.513, 5.036, 17.415], [1.245, 0.52, 19.953], [4.848, 7.1, 23.543], [6.251, 8.78, 19.067], [6.917, 2.132, 19.552], [3.094, 9.868, 21.796], [8.134, 7.702, 17.982], [0.895, 3.138, 19.663], [4.845, 5.733, 22.07], [4.798, 10.141, 18.638], [2.073, 3.953, 13.457], [10.261, 0.61, 15.933], [3.014, 0.637, 18.284], [6.402, 2.668, 13.253], [2.96, 1.944, 16.436], [4.488, 1.532, 12.013], [9.255, 4.501, 15.655], [0.507, 5.105, 14.681], [8.506, 2.297, 14.792], [5.216, 2.819, 16.225], [4.85, 1.075, 20.034], [6.505, 1.028, 15.853], [2.33, 7.146, 14.973], [1.405, 1.909, 14.813], [0.138, 7.617, 13.628], [3.682, 8.944, 15.28], [4.68, -0.203, 16.634], [8.704, 1.235, 17.369], [4.625, 6.627, 12.643]]}, "run_times": ["melt and quench of 2 cells with the learned potential PET-MAD, 64 runs (163 atoms): 2,073 to 5,103 s each on 4 vCPUs (AMD EPYC, Intel Xeon).", "r²SCAN relaxation in VASP, 128 runs (163 atoms): 1,079 to 4,768 s each on 16 vCPUs (AMD EPYC, Intel Xeon).", "HSE06 single point in VASP, 4 runs (163 atoms): 1,829 to 2,457 s each on 16 vCPUs (AMD EPYC, Intel Xeon)."]}